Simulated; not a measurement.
{"material": "Nb₄N₅ on Si(110)", "family": "metallic compounds on silicon and germanium", "design": {"semiconductor": "Si", "face": "(110)", "contact": "Nb4N5"}, "name": "Nb₄N₅ on Si(110)", "semiconductor": "Si", "semiconductor_face": "(110)", "contact": "Nb4N5", "contact_structure": "relaxed from COD 1539323", "contact_space_group": "I4/m", "spin": "none, so any magnetic order is left out", "terminating_element": null, "segregated_element": null, "method": "Periodic cells of alternating semiconductor and contact, each with two interfaces and its own orientation of the contact, which takes the strain. The learned potential PET-MAD chose each cell's endings and arrangement. Our DFT code then relaxed all but the semiconductor's middle in r²SCAN (PAW, 480 eV). A barrier joins r²SCAN's Fermi level to the bulk's HSE06 band edges through the electrostatic potential in that middle, with spin–orbit coupling in the valence edge. It and the interface energy are means of the cell's two interfaces. The interface energy is against the bulk semiconductor and the strained contact, whose strain energy is the learned potential's, at the chemical potentials given, which are in the middle of any range that is left free, and against the pure element for any added atoms. That with no reservoir has each cell at the potentials that favour it least, of those that the two crystals allow. A relaxation has settled once its forces are under 0.12 eV/Å and the next step promises under 0.03 eV, or once they are under 0.35 eV/Å and two steps have gained under 0.03 eV.", "check_against_measurements": {"summary": "This method failed its comparison with measurements on such contacts. Against published barriers of 12 compound contacts on Si and Ge, half of them sputtered nitrides and most with one reading, it was 0.30 eV off (root mean square). The difference between two contacts was 0.36 eV off, which is worse than the 0.26 eV of predicting none, and had the right sign in only 7 of 18 pairs that differ by 0.2 eV or more. Three of the nitrides, including the worst miss, had an amorphous layer at the interface, which the calculation lacks, but it fails without them too. SiGe and interface energies are unchecked. So these values are this method's, and aren't known to be a real contact's.", "properties": {}}, "notes": ["with one cell, the barrier is that of the arrangement found, and another search could give a different one", "every interface is clean and at 0 K; the search lets the outer 3 to 4 Å of each crystal mix, which for a reactive metal can take up most or all of the contact, as that may be only 11 Å thick", "the search is short and can miss the lowest arrangement, and the barriers have no image lowering or band bending", "the k-mesh is shifted to leave out the zone's centre, so states at a band's very edge aren't sampled; a negative barrier means that the Fermi level lies in the band, and its size is rough", "VASP supplied the band edges' small steps from the k-mesh to the true extrema, and the spin–orbit shift"], "electron_barrier_eV": 0.29, "hole_barrier_eV": 0.83, "hse06_band_gap_eV": 1.12, "interface_energy_J_per_m2": 0.87, "interface_energy_with_no_reservoir_J_per_m2": 1.82, "values_are": "means over the cells", "cells_without_a_result": 0, "barrier_standard_error_eV": 0.14, "barrier_standard_error_is": "from the 0.14 eV by which such a contact's cells usually scatter", "chemical_potentials_against_the_elements_eV": {"Si": 0.0, "Nb": -1.39, "N": -1.11}, "cells": [{"contact_face": "(211)", "contact_strains_percent": [2.5, 0.7], "area_angstrom2": 83.7, "formula": "N59Nb40Si105", "electron_barrier_eV": 0.29, "hole_barrier_eV": 0.83, "interface_energy_J_per_m2": 0.87, "rough_electron_barriers_at_the_semiconductors_upper_and_lower_faces_from_the_field_in_its_middle_eV": [0.22, 0.36], "k_mesh": [6, 2, 1], "largest_force_eV_per_angstrom": 0.092, "relaxation_settled": true, "thickest_mixed_layer_angstrom": 1.3, "contact_atoms": 99, "contact_atoms_over_3.6_angstrom_from_the_semiconductors": 56, "structure_from_the_learned_potential": {"lattice_angstrom": [[0.0, 5.44, 0.0], [-15.386, 0.0, 0.0], [0.943, -1.814, 38.204]], "species": ["N", "N", "N", "N", "N", "N", "N", "N", "N", "N", "Nb", "Nb", "Nb", "Nb", "Nb", "Nb", "Nb", "Nb", "N", "N", "N", "N", "N", "N", "N", "N", "N", "Si", "Si", "Si", "Si", "Si", "Si", "Si", "Si", "Si", "Si", "Si", "Si", "Si", "Si", "Si", "Si", "Si", "Si", "Si", "Si", "Si", "Si", "Si", "Si", "Si", "Si", "Si", "Si", "Si", "Si", "Si", "Si", "Si", "Si", "Si", "Si", "Si", "Si", "Si", "Si", "Si", "Si", "Si", "Si", "Si", "Si", "Si", "Si", "Si", "Si", "Si", "Si", "Si", "Si", "Si", "Si", "Si", "Si", "Si", "Si", "Si", "Si", "Si", "Si", "Si", "Si", "Si", "Si", "Si", "Si", "Si", "Si", "Si", "Si", "Si", "Si", "Si", "Si", "Si", "Si", "Si", "Si", "Si", "Si", "Si", "Si", "Si", "Si", "Si", "Si", "Si", "Si", "Si", "Si", "Si", "Si", "Si", "Si", "Si", "Si", "Si", "Si", "Si", "Si", "N", "N", "N", "N", "N", "N", "N", "N", "N", "N", "Si", "Nb", "Nb", "Nb", "Nb", "Nb", "Nb", "Nb", "Nb", "N", "N", "N", "N", "N", "N", "N", "N", "N", "N", "Nb", "Nb", "Nb", "Nb", "Nb", "Nb", "Nb", "Nb", "N", "N", "N", "N", "N", "N", "N", "N", "N", "N", "Nb", "Nb", "Nb", "Nb", "Nb", "Nb", "Nb", "Nb", "N", "N", "N", "N", "N", "N", "N", "N", "N", "N", "Nb", "Nb", "Nb", "Nb", "Nb", "Nb", "Nb", "Nb"], "cartesian_positions_angstrom": [[-11.047, 0.22, -15.541], [-3.349, 2.899, -15.418], [-9.514, 2.936, -15.574], [-0.272, 2.952, -15.416], [-4.861, 0.302, -15.484], [-6.45, 2.967, -15.475], [-8.018, 0.291, -15.461], [-1.804, 0.338, -15.406], [-12.526, 2.953, -15.469], [-14.053, 0.241, -15.377], [-7.932, 3.998, -14.506], [-11.036, 3.858, -14.467], [-6.317, 1.008, -14.416], [-14.218, 3.785, -14.373], [-4.894, 3.891, -14.326], [-0.199, 0.948, -14.086], [-12.331, 1.173, -14.096], [-3.205, 1.058, -13.992], [-10.952, 2.075, -13.151], [-6.535, 4.872, -13.141], [-5.045, 2.079, -13.112], [-13.958, 2.062, -13.047], [-3.614, 4.87, -12.986], [-12.215, 4.822, -13.069], [-15.341, 4.847, -12.943], [-1.76, 1.789, -12.9], [-8.644, 3.457, -12.559], [-10.033, 2.708, -11.831], [-7.246, 4.111, -11.743], [-5.437, 2.638, -11.49], [-1.841, 2.693, -11.434], [-11.872, 4.149, -11.491], [-13.672, 2.659, -11.421], [-3.66, 4.138, -11.413], [-0.047, 4.144, -11.366], [-9.619, 1.377, -9.84], [-7.665, 5.435, -9.786], [-5.704, 1.292, -9.61], [-11.574, 0.062, -9.617], [-13.51, 1.346, -9.521], [-3.761, 5.45, -9.502], [-1.9, 1.405, -9.482], [-0.035, 0.025, -9.466], [-9.596, 2.698, -7.826], [-7.698, 4.101, -7.8], [-5.78, 2.721, -7.724], [-11.507, 4.086, -7.728], [-13.45, 2.756, -7.654], [-3.846, 4.061, -7.633], [-15.383, 4.077, -7.6], [-1.918, 2.745, -7.587], [-13.432, 1.361, -5.761], [-9.602, 1.381, -5.826], [-5.794, 1.368, -5.784], [-1.928, 1.34, -5.729], [-11.508, -0.004, -5.784], [-7.704, -0.016, -5.814], [-3.87, 0.012, -5.748], [0.016, 0.025, -5.728], [-11.539, 4.08, -3.846], [-7.693, 4.08, -3.846], [-3.846, 4.08, -3.846], [0.0, 4.08, -3.846], [-9.616, 2.72, -3.846], [-5.77, 2.72, -3.846], [-1.923, 2.72, -3.846], [-13.462, 2.72, -3.846], [-9.616, 1.36, -1.923], [-5.77, 1.36, -1.923], [-1.923, 1.36, -1.923], [-13.462, 1.36, -1.923], [-7.693, 0.0, -1.923], [-3.846, 0.0, -1.923], [0.0, 0.0, -1.923], [-11.539, 0.0, -1.923], [-7.693, 4.08, 0.0], [-3.846, 4.08, 0.0], [0.0, 4.08, 0.0], [-11.539, 4.08, 0.0], [-5.77, 2.72, 0.0], [-1.923, 2.72, 0.0], [-13.462, 2.72, 0.0], [-9.616, 2.72, 0.0], [-5.77, 1.36, 1.923], [-1.923, 1.36, 1.923], [-13.462, 1.36, 1.923], [-9.616, 1.36, 1.923], [-3.846, 0.0, 1.923], [0.0, 0.0, 1.923], [-11.539, 0.0, 1.923], [-7.693, 0.0, 1.923], [-3.846, 4.08, 3.846], [0.0, 4.08, 3.846], [-11.539, 4.08, 3.846], [-7.693, 4.08, 3.846], [-1.923, 2.72, 3.846], [-13.462, 2.72, 3.846], [-9.616, 2.72, 3.846], [-5.77, 2.72, 3.846], [-1.95, 1.372, 5.784], [-13.48, 1.353, 5.744], [-9.591, 1.342, 5.762], [-5.764, 1.361, 5.794], [-0.035, 0.018, 5.746], [-11.527, 0.012, 5.742], [-7.676, -0.022, 5.793], [-3.858, -0.012, 5.801], [-13.5, 2.811, 7.582], [-11.506, 4.018, 7.595], [-0.071, 4.132, 7.676], [-7.68, 4.037, 7.724], [-1.962, 2.719, 7.728], [-9.577, 2.656, 7.711], [-3.849, 4.091, 7.764], [-5.76, 2.692, 7.758], [-13.46, 1.374, 9.388], [-11.563, 0.045, 9.385], [-0.056, 0.193, 9.507], [-9.583, 1.212, 9.603], [-5.769, 1.256, 9.653], [-7.645, 5.254, 9.734], [-3.848, 5.368, 9.773], [-2.031, 1.518, 9.761], [-15.046, 4.233, 11.29], [-13.359, 2.675, 11.262], [-11.605, 4.183, 11.251], [-9.933, 2.613, 11.438], [-1.603, 3.105, 11.617], [-7.972, 3.804, 11.692], [-5.574, 1.712, 11.941], [-4.108, 4.526, 12.06], [-2.428, 4.47, 12.62], [-5.387, 0.112, 12.635], [-4.409, 2.848, 12.608], [-7.031, 2.467, 12.708], [-14.863, 4.835, 12.918], [-8.532, 4.819, 12.996], [-1.114, 2.065, 12.944], [-13.216, 2.1, 12.936], [-11.723, 4.638, 12.956], [-10.41, 2.187, 13.121], [-11.919, 3.038, 13.722], [-10.103, 0.281, 14.115], [-0.994, 0.325, 14.029], [-7.092, 0.516, 14.121], [-13.348, 0.252, 14.106], [-14.92, 2.946, 14.18], [-2.617, 2.937, 14.229], [-8.658, 2.956, 14.23], [-5.652, 3.007, 14.385], [-12.984, 3.687, 15.074], [-11.72, 1.16, 15.292], [-1.057, 3.906, 15.294], [-7.132, 4.082, 15.299], [-8.569, 1.232, 15.426], [-14.886, 1.034, 15.309], [-2.595, 1.166, 15.277], [-5.601, 1.304, 15.404], [-4.053, 3.975, 15.402], [-10.184, 3.918, 15.357], [-13.355, 2.01, 16.464], [-5.576, 4.972, 16.492], [-11.761, 4.788, 16.606], [-4.055, 2.079, 16.608], [-10.108, 2.104, 16.585], [-2.445, 4.932, 16.582], [-8.633, 4.906, 16.572], [-0.934, 2.033, 16.536], [-10.224, 0.25, 17.782], [-2.483, 3.064, 17.753], [-13.297, 0.272, 17.753], [-5.496, 3.112, 17.827], [-0.948, 0.278, 17.818], [-8.627, 3.036, 17.786], [-11.805, 2.912, 17.728], [-4.03, 0.257, 17.845], [-14.791, 2.935, 17.833], [-7.065, 0.238, 17.886], [-0.964, 3.963, 18.985], [-8.682, 1.25, 18.924], [-14.851, 1.075, 19.02], [-7.169, 3.781, 18.981], [-13.175, 3.989, 19.037], [-5.446, 1.276, 19.061], [-11.693, 1.09, 19.068], [-3.949, 3.857, 19.172], [-13.267, 2.133, 20.185], [-5.531, 4.831, 20.196], [-0.884, 2.146, 20.278], [-8.56, 4.84, 20.221], [-3.956, 2.11, 20.276], [-11.712, 4.768, 20.248], [-14.791, 4.748, 20.295], [-7.09, 2.015, 20.221], [-2.374, 4.8, 20.351], [-10.152, 2.025, 20.286], [-3.967, 0.357, 21.393], [-11.748, 2.987, 21.473], [-2.471, 2.918, 21.54], [-10.17, 0.123, 21.413], [-0.8, 0.425, 21.576], [-8.546, 3.014, 21.448], [-14.712, 2.956, 21.608], [-7.02, 0.216, 21.54]]}, "structure_relaxed_in_r2scan": {"lattice_angstrom": [[0.0, 5.44, 0.0], [-15.386, 0.0, 0.0], [0.894, -1.781, 38.219]], "species": ["N", "N", "N", "N", "N", "N", "N", "N", "N", "N", "Nb", "Nb", "Nb", "Nb", "Nb", "Nb", "Nb", "Nb", "N", "N", "N", "N", "N", "N", "N", "N", "N", "Si", "Si", "Si", "Si", "Si", "Si", "Si", "Si", "Si", "Si", "Si", "Si", "Si", "Si", "Si", "Si", "Si", "Si", "Si", "Si", "Si", "Si", "Si", "Si", "Si", "Si", "Si", "Si", "Si", "Si", "Si", "Si", "Si", "Si", "Si", "Si", "Si", "Si", "Si", "Si", "Si", "Si", "Si", "Si", "Si", "Si", "Si", "Si", "Si", "Si", "Si", "Si", "Si", "Si", "Si", "Si", "Si", "Si", "Si", "Si", "Si", "Si", "Si", "Si", "Si", "Si", "Si", "Si", "Si", "Si", "Si", "Si", "Si", "Si", "Si", "Si", "Si", "Si", "Si", "Si", "Si", "Si", "Si", "Si", "Si", "Si", "Si", "Si", "Si", "Si", "Si", "Si", "Si", "Si", "Si", "Si", "Si", "Si", "Si", "Si", "Si", "Si", "Si", "Si", "N", "N", "N", "N", "N", "N", "N", "N", "N", "N", "Si", "Nb", "Nb", "Nb", "Nb", "Nb", "Nb", "Nb", "Nb", "N", "N", "N", "N", "N", "N", "N", "N", "N", "N", "Nb", "Nb", "Nb", "Nb", "Nb", "Nb", "Nb", "Nb", "N", "N", "N", "N", "N", "N", "N", "N", "N", "N", "Nb", "Nb", "Nb", "Nb", "Nb", "Nb", "Nb", "Nb", "N", "N", "N", "N", "N", "N", "N", "N", "N", "N", "Nb", "Nb", "Nb", "Nb", "Nb", "Nb", "Nb", "Nb"], "cartesian_positions_angstrom": [[-11.058, 0.172, -15.512], [-3.401, 2.828, -15.402], [-9.538, 2.896, -15.601], [-0.267, 2.914, -15.412], [-4.86, 0.28, -15.501], [-6.46, 2.946, -15.471], [-8.006, 0.303, -15.509], [-1.818, 0.317, -15.38], [-12.454, 2.948, -15.433], [-14.011, 0.302, -15.393], [-7.969, 4.006, -14.524], [-10.952, 3.876, -14.434], [-6.339, 0.995, -14.422], [-14.195, 3.805, -14.387], [-4.883, 3.944, -14.28], [-0.132, 0.914, -14.104], [-12.352, 1.153, -14.038], [-3.138, 1.14, -14.039], [-10.93, 2.021, -13.143], [-6.575, 4.866, -13.139], [-5.079, 2.079, -13.133], [-13.944, 2.018, -13.025], [-3.662, 4.855, -13.012], [-12.231, 4.804, -13.057], [-15.337, 4.808, -12.941], [-1.796, 1.78, -12.87], [-8.664, 3.446, -12.581], [-10.04, 2.706, -11.826], [-7.266, 4.081, -11.737], [-5.453, 2.631, -11.49], [-1.86, 2.706, -11.407], [-11.885, 4.117, -11.468], [-13.701, 2.652, -11.397], [-3.677, 4.147, -11.419], [-0.064, 4.136, -11.356], [-9.622, 1.375, -9.828], [-7.675, 5.411, -9.779], [-5.717, 1.281, -9.611], [-11.579, 0.052, -9.614], [-13.514, 1.336, -9.505], [-3.774, 5.449, -9.504], [-1.91, 1.403, -9.476], [-0.041, 0.022, -9.464], [-9.604, 2.691, -7.815], [-7.706, 4.089, -7.792], [-5.786, 2.715, -7.732], [-11.512, 4.081, -7.726], [-13.456, 2.758, -7.656], [-3.85, 4.052, -7.641], [-15.392, 4.074, -7.6], [-1.922, 2.74, -7.585], [-13.435, 1.362, -5.762], [-9.605, 1.376, -5.821], [-5.798, 1.368, -5.786], [-1.933, 1.335, -5.727], [-11.512, -0.007, -5.785], [-7.704, -0.02, -5.814], [-3.875, 0.006, -5.754], [0.014, 0.024, -5.73], [-11.539, 4.08, -3.846], [-7.693, 4.08, -3.846], [-3.846, 4.08, -3.846], [0.0, 4.08, -3.846], [-9.616, 2.72, -3.846], [-5.77, 2.72, -3.846], [-1.923, 2.72, -3.846], [-13.462, 2.72, -3.846], [-9.616, 1.36, -1.923], [-5.77, 1.36, -1.923], [-1.923, 1.36, -1.923], [-13.462, 1.36, -1.923], [-7.693, 0.0, -1.923], [-3.846, 0.0, -1.923], [0.0, 0.0, -1.923], [-11.539, 0.0, -1.923], [-7.693, 4.08, 0.0], [-3.846, 4.08, 0.0], [0.0, 4.08, 0.0], [-11.539, 4.08, 0.0], [-5.77, 2.72, 0.0], [-1.923, 2.72, 0.0], [-13.462, 2.72, 0.0], [-9.616, 2.72, 0.0], [-5.77, 1.36, 1.923], [-1.923, 1.36, 1.923], [-13.462, 1.36, 1.923], [-9.616, 1.36, 1.923], [-3.846, 0.0, 1.923], [0.0, 0.0, 1.923], [-11.539, 0.0, 1.923], [-7.693, 0.0, 1.923], [-3.846, 4.08, 3.846], [0.0, 4.08, 3.846], [-11.539, 4.08, 3.846], [-7.693, 4.08, 3.846], [-1.923, 2.72, 3.846], [-13.462, 2.72, 3.846], [-9.616, 2.72, 3.846], [-5.77, 2.72, 3.846], [-1.942, 1.374, 5.785], [-13.482, 1.358, 5.758], [-9.592, 1.344, 5.758], [-5.759, 1.362, 5.788], [-0.03, 0.014, 5.75], [-11.527, 0.011, 5.748], [-7.674, -0.017, 5.788], [-3.851, -0.008, 5.795], [-13.496, 2.814, 7.608], [-11.506, 4.02, 7.605], [-0.064, 4.139, 7.688], [-7.679, 4.041, 7.712], [-1.948, 2.719, 7.731], [-9.574, 2.66, 7.7], [-3.835, 4.09, 7.75], [-5.753, 2.705, 7.738], [-13.447, 1.394, 9.428], [-11.568, 0.037, 9.399], [-0.04, 0.208, 9.517], [-9.588, 1.207, 9.576], [-5.763, 1.271, 9.622], [-7.633, 5.261, 9.715], [-3.836, 5.378, 9.74], [-2.025, 1.531, 9.774], [-15.031, 4.234, 11.284], [-13.323, 2.685, 11.32], [-11.608, 4.194, 11.279], [-9.927, 2.628, 11.368], [-1.574, 3.11, 11.641], [-7.99, 3.816, 11.67], [-5.581, 1.742, 11.901], [-4.087, 4.557, 12.03], [-2.414, 4.464, 12.622], [-5.351, 0.164, 12.603], [-4.43, 2.888, 12.584], [-7.043, 2.501, 12.651], [-14.853, 4.864, 12.913], [-8.547, 4.848, 12.951], [-1.127, 2.058, 12.961], [-13.162, 2.151, 13.006], [-11.733, 4.664, 12.974], [-10.336, 2.171, 13.035], [-11.764, 3.083, 13.893], [-10.095, 0.292, 14.093], [-0.939, 0.343, 14.032], [-7.135, 0.542, 14.084], [-13.352, 0.314, 14.082], [-14.879, 2.949, 14.228], [-2.68, 2.948, 14.242], [-8.676, 2.889, 14.225], [-5.659, 3.026, 14.358], [-13.091, 3.806, 15.155], [-11.763, 1.261, 15.255], [-1.108, 3.929, 15.27], [-7.132, 4.117, 15.247], [-8.6, 1.272, 15.472], [-14.884, 0.981, 15.351], [-2.607, 1.207, 15.266], [-5.59, 1.298, 15.373], [-4.094, 3.999, 15.391], [-10.429, 3.785, 15.134], [-13.425, 2.054, 16.448], [-5.588, 5.007, 16.451], [-11.766, 4.772, 16.669], [-4.091, 2.115, 16.646], [-10.177, 2.203, 16.606], [-2.508, 4.99, 16.557], [-8.659, 4.906, 16.45], [-0.914, 2.046, 16.541], [-10.257, 0.299, 17.714], [-2.533, 3.087, 17.736], [-13.321, 0.359, 17.791], [-5.58, 3.131, 17.824], [-0.994, 0.303, 17.852], [-8.701, 3.096, 17.769], [-11.824, 2.929, 17.781], [-4.072, 0.266, 17.864], [-14.825, 2.973, 17.852], [-7.136, 0.233, 17.838], [-1.062, 4.0, 18.969], [-8.748, 1.293, 18.875], [-14.917, 1.134, 19.087], [-7.247, 3.801, 18.971], [-13.203, 4.013, 19.006], [-5.472, 1.299, 19.056], [-11.702, 1.078, 19.1], [-4.015, 3.861, 19.194], [-13.313, 2.151, 20.208], [-5.619, 4.867, 20.198], [-0.949, 2.2, 20.301], [-8.618, 4.877, 20.181], [-4.006, 2.099, 20.288], [-11.761, 4.786, 20.258], [-14.827, 4.75, 20.267], [-7.142, 2.04, 20.205], [-2.405, 4.772, 20.382], [-10.164, 2.015, 20.322], [-4.011, 0.306, 21.379], [-11.86, 3.006, 21.5], [-2.542, 2.897, 21.548], [-10.212, 0.096, 21.427], [-0.764, 0.45, 21.581], [-8.596, 3.048, 21.442], [-14.781, 2.996, 21.681], [-7.117, 0.251, 21.573]]}}], "notes_on_the_results": {"notes": ["the search could add or remove atoms at the chemical potentials given, as if from a reservoir, and the interface energy includes what that gained; had the two crystals been their only source, with pure elements left over, the same cells would give 1.82 J/m², or less if those elements reacted in turn"]}, "run_times": ["structure search with the learned potential PET-MAD, 5 runs (163 to 216 atoms): 961 to 1,456 s each on 16 vCPUs (AMD EPYC).", "r²SCAN relaxation in our DFT code (204 atoms): 872 s on 16 vCPUs (Intel Xeon).", "r²SCAN single point in our DFT code (204 atoms): 697 s on 16 vCPUs (AMD EPYC)."]}